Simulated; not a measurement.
{"material": "amorphous SiO₂/largely crystalline HfO₂ with an oxide layer of Tl", "family": "dipole layers between amorphous silica and largely crystalline hafnia", "design": {"dopant": "Tl", "codopant": null, "share": 50}, "added_cations_1e14_per_cm2": {"Tl": 7.26}, "method": "Learned potentials made this structure. NEP89 quenched the two films, and PET-MAD relaxed them, and then, with every mass set to 25 u, melted the middle of the stack at 5000 K, held it at 3200 K for 4.5 ps, cooled it to 1400 K in 9 ps and then to 100 K, and relaxed it. r²SCAN at 500 eV (PAW, Γ point, dipole correction) then relaxed it for up to 12 steps, towards 0.12 eV/Å. Atoms tagged 0 stayed where the potentials put them, and those tagged 2 moved as one body. The undoped stacks' and crystalline oxides' values were calculated beforehand in the DFT code, with the same PAW files. A threshold shift is the vacuum step of a blank, which is the same stack with a layer of HfO₂, less this stack's.", "check_against_measurements": "This method missed its check: for six elements, differences between mean shifts were 0.32 V off, where 0.25 was allowed and predicting no change gives 0.44. That supports a large change's direction, and not its size. The other quantities are unchecked. No measured shift was compared for Tl.", "limits": "There is no silicon channel, gate metal or fixed charge, and the layer was put at the interface by hand. The potentials have no explicit long-range electrostatics. PET-MAD's energies favour large dipoles more than r²SCAN's do, so it probably exaggerates differences between layers. The slab's free faces can set its gap. The melt's height is fixed by an assumed volume for each oxide, which the added thickness mostly repeats.", "note": "This is one small glass. Its step scatters from glass to glass by 0.6 to 1.2 V, depending on the layer, so only the mean of many is a prediction. A state's shares are as the DFT code divides it among the atoms, and another division would give other shares.", "zero_of_the_shifts": "The blank only adds HfO₂ to HfO₂, which should shift nothing, yet its vacuum step lies 0.26 ± 0.05 V from that of the stack with no layer, for an unknown cause. So the zero of these shifts is unsure by about that much, and those from the blank were mostly more negative than the measured ones.", "threshold_shift_of_all_cells_V": {"mean": -1.111, "standard_error": 0.082, "cells": 122, "mean_from_the_stack_with_no_layer": -0.859}, "r2SCAN": {"vacuum_step_hafnia_less_silica_eV": -1.197, "slab_gap_eV": 3.04, "highest_filled_state_shares": {"Si": 0.0, "O": 0.53, "Hf": 0.04, "Tl": 0.42}, "lowest_empty_state_shares": {"Si": 0.01, "O": 0.32, "Hf": 0.08, "Tl": 0.59}, "threshold_shift_V": -0.343, "largest_force_left_eV_per_angstrom": 0.077, "dopants": {"Tl": {"effective_coordination_number": 3.6, "oxygen_bond_angstrom": 2.652, "share_of_its_oxygens_on_Si": 0.32, "share_of_its_oxygens_on_Hf": 0.8}}, "Si_O_Si_bridges": 44, "oxygens_on_one_Si": 8, "O_O_bonds": 0}, "structure_from_the_learned_potentials": {"cell_angstrom": [10.5, 10.5, 30.0], "elements": "Si O Si O O O O Si Si Si O Si Si O O O O O Si O O O Si Si O O Si O O Si Si O Si O O O O O Si O O Si O O O O O Si Si O O O O Si Si O O O O O O Si Si O O O O Si O Si O O O Hf Hf O Hf Hf O Hf Hf O O O O O O O O O Hf Hf Hf O O O O O O O Hf Hf Hf Hf O O O O Hf O O O Hf O O Hf O O O O O Hf O O O O O Hf O O O O Hf O Hf Hf Hf Hf O O O O O Hf O Tl O O Tl Tl Tl Tl Tl O Tl Tl", "tags": "111110010000110110011101010101100001001110000101001011000001110010111011222111211211211111222111121211121212111112122212112122121112111112111221111111111111", "positions_angstrom": [[6.355, 7.054, 9.958], [9.543, 0.407, 12.854], [4.805, 2.695, 12.135], [4.692, 10.47, 11.159], [7.151, 0.495, 10.011], [4.228, 0.771, 6.34], [3.615, 0.023, 8.695], [10.392, 6.042, 10.446], [8.544, 1.323, 6.456], [1.654, 8.799, 6.961], [7.317, 7.693, 6.438], [6.32, 3.353, 6.493], [8.113, 6.316, 12.333], [7.587, 3.939, 9.835], [10.498, 6.438, 8.882], [6.783, 6.408, 11.394], [9.3, 6.882, 11.306], [3.289, 8.769, 6.792], [4.272, 9.977, 7.31], [6.493, 8.634, 10.308], [1.272, 5.888, 11.255], [8.175, 6.99, 13.784], [1.027, 1.058, 6.172], [6.151, 3.35, 9.424], [3.034, 5.487, 8.358], [5.582, 2.58, 10.734], [7.544, 6.204, 7.08], [3.253, 2.234, 11.828], [8.376, 9.32, 8.321], [6.068, 2.524, 14.141], [8.565, 3.82, 11.088], [3.107, 3.1, 7.467], [0.102, 6.146, 7.302], [7.594, 2.522, 5.908], [7.888, 10.376, 6.041], [8.655, 2.269, 11.375], [9.104, 5.886, 6.773], [1.35, 9.315, 8.502], [3.186, 0.496, 11.636], [9.816, 0.284, 10.249], [3.553, 4.683, 10.985], [2.081, 4.222, 8.002], [1.308, 1.248, 7.777], [0.946, 4.78, 6.994], [2.177, 1.953, 5.394], [5.097, 1.505, 13.297], [8.712, 1.345, 8.101], [6.275, 10.072, 11.024], [7.343, 9.203, 7.041], [6.665, 4.953, 6.5], [5.48, 3.802, 13.176], [1.139, 9.95, 5.914], [7.559, 2.03, 13.742], [4.04, 5.464, 9.64], [8.544, 0.18, 9.225], [5.803, 9.532, 7.432], [6.145, 2.661, 7.971], [0.892, 7.412, 6.652], [7.179, 6.339, 8.659], [8.286, 4.68, 12.436], [1.505, 3.526, 9.327], [9.932, 1.295, 11.551], [2.012, 0.276, 8.889], [4.918, 3.121, 5.656], [9.971, 4.432, 10.54], [10.025, 1.533, 5.812], [2.019, 0.515, 10.475], [8.038, 0.466, 13.503], [5.261, 4.609, 9.101], [3.613, 2.255, 6.167], [4.725, 6.919, 9.838], [7.015, 10.159, 12.497], [2.005, 9.566, 22.757], [9.011, 7.895, 23.888], [0.272, 5.458, 22.279], [0.232, 6.186, 20.373], [9.026, 2.594, 21.829], [1.689, 3.856, 11.174], [9.02, 4.469, 22.785], [1.164, 7.385, 16.439], [5.34, 7.746, 20.121], [7.262, 6.65, 24.016], [7.224, 8.619, 20.499], [7.51, 0.949, 21.429], [5.509, 1.503, 23.462], [10.379, 0.807, 17.577], [5.27, 4.292, 18.042], [7.291, 3.477, 21.312], [1.976, 1.59, 19.804], [0.34, 8.761, 20.274], [3.752, 0.168, 23.295], [7.253, 0.167, 23.306], [5.508, 7.904, 23.881], [5.601, 6.962, 18.335], [3.758, 3.542, 21.203], [7.577, 8.522, 16.683], [8.955, 9.725, 19.04], [3.763, 9.09, 24.598], [10.151, 8.652, 16.312], [9.012, 1.499, 23.478], [0.486, 0.157, 19.362], [8.81, 10.144, 16.874], [3.708, 0.344, 19.434], [3.772, 5.462, 22.278], [3.727, 6.209, 20.367], [2.01, 1.503, 23.46], [7.271, 6.009, 20.327], [2.0, 6.996, 22.081], [5.942, 2.412, 17.77], [3.823, 1.014, 21.469], [5.683, 1.713, 19.766], [2.386, 7.87, 15.064], [2.017, 2.54, 21.649], [5.522, 4.476, 22.775], [10.364, 6.017, 15.87], [0.25, 0.165, 23.305], [5.502, 6.995, 22.075], [3.761, 6.648, 24.018], [8.235, 10.439, 14.982], [0.257, 9.085, 24.606], [3.616, 8.833, 20.464], [7.121, 10.491, 19.646], [7.251, 9.088, 24.606], [2.697, 10.163, 12.882], [2.021, 4.473, 22.776], [0.262, 6.644, 24.024], [7.686, 3.528, 18.2], [7.276, 5.46, 22.277], [0.25, 3.521, 21.212], [1.965, 6.929, 18.188], [8.802, 6.682, 18.292], [5.51, 9.568, 22.746], [8.584, 7.034, 15.831], [2.13, 9.782, 18.61], [7.03, 5.447, 18.334], [9.044, 7.668, 20.041], [5.498, 2.58, 21.676], [2.007, 7.898, 23.886], [5.912, 2.758, 15.696], [7.284, 0.783, 17.73], [0.026, 0.978, 21.389], [9.014, 6.992, 22.08], [9.005, 9.562, 22.76], [2.032, 7.642, 20.055], [7.299, 5.606, 16.275], [2.341, 0.556, 16.039], [4.146, 1.328, 17.719], [5.412, 9.644, 19.052], [5.243, 8.822, 16.67], [10.435, 4.535, 18.602], [4.141, 8.186, 13.422], [4.872, 5.401, 15.678], [0.709, 8.6, 13.103], [0.649, 2.274, 11.878], [9.009, 3.36, 15.949], [3.065, 4.439, 18.685]]}, "structure_after_r2SCAN": {"cell_angstrom": [10.5, 10.5, 30.0], "elements": "Si O Si O O O O Si Si Si O Si Si O O O O O Si O O O Si Si O O Si O O Si Si O Si O O O O O Si O O Si O O O O O Si Si O O O O Si Si O O O O O O Si Si O O O O Si O Si O O O Hf Hf O Hf Hf O Hf Hf O O O O O O O O O Hf Hf Hf O O O O O O O Hf Hf Hf Hf O O O O Hf O O O Hf O O Hf O O O O O Hf O O O O O Hf O O O O Hf O Hf Hf Hf Hf O O O O O Hf O Tl O O Tl Tl Tl Tl Tl O Tl Tl", "tags": "111110010000110110011101010101100001001110000101001011000001110010111011222111211211211111222111121211121212111112122212112122121112111112111221111111111111", "positions_angstrom": [[6.32, 7.02, 9.936], [9.503, 0.361, 12.848], [4.77, 2.635, 12.068], [4.658, 10.389, 11.074], [7.13, 0.47, 9.981], [4.228, 0.771, 6.34], [3.615, 0.023, 8.695], [10.366, 6.005, 10.438], [8.544, 1.323, 6.456], [1.654, 8.799, 6.961], [7.317, 7.693, 6.438], [6.32, 3.353, 6.493], [8.037, 6.213, 12.295], [7.61, 3.913, 9.767], [10.498, 6.438, 8.882], [6.708, 6.344, 11.366], [9.229, 6.798, 11.281], [3.289, 8.769, 6.792], [4.272, 9.977, 7.31], [6.495, 8.592, 10.231], [1.243, 5.863, 11.256], [8.072, 6.82, 13.764], [1.027, 1.058, 6.172], [6.151, 3.361, 9.408], [3.034, 5.487, 8.358], [5.576, 2.567, 10.69], [7.544, 6.204, 7.08], [3.22, 2.188, 11.773], [8.376, 9.32, 8.321], [5.959, 2.302, 14.082], [8.565, 3.76, 11.032], [3.107, 3.1, 7.467], [0.102, 6.146, 7.302], [7.594, 2.522, 5.908], [7.888, 10.376, 6.041], [8.634, 2.213, 11.334], [9.104, 5.886, 6.773], [1.35, 9.315, 8.502], [3.178, 0.429, 11.62], [9.813, 0.249, 10.247], [3.531, 4.659, 10.987], [2.081, 4.222, 8.002], [1.308, 1.248, 7.777], [0.946, 4.78, 6.994], [2.177, 1.953, 5.394], [5.061, 1.35, 13.112], [8.712, 1.345, 8.101], [6.243, 10.014, 10.955], [7.343, 9.203, 7.041], [6.665, 4.953, 6.5], [5.415, 3.657, 13.204], [1.139, 9.95, 5.914], [7.479, 1.867, 13.719], [4.02, 5.457, 9.654], [8.544, 0.18, 9.225], [5.803, 9.532, 7.432], [6.145, 2.661, 7.971], [0.892, 7.412, 6.652], [7.179, 6.339, 8.659], [8.232, 4.586, 12.376], [1.518, 3.517, 9.328], [9.913, 1.255, 11.557], [2.012, 0.276, 8.889], [4.918, 3.121, 5.656], [9.976, 4.384, 10.51], [10.025, 1.533, 5.812], [1.998, 0.489, 10.471], [7.981, 0.315, 13.445], [5.264, 4.628, 9.117], [3.613, 2.255, 6.167], [4.685, 6.92, 9.831], [6.99, 10.026, 12.419], [1.697, 8.925, 22.578], [8.703, 7.253, 23.708], [-0.036, 4.817, 22.099], [-0.069, 5.571, 20.195], [8.716, 1.965, 21.658], [1.665, 3.827, 11.182], [8.713, 3.827, 22.605], [0.967, 6.975, 16.286], [5.017, 7.136, 19.931], [6.954, 6.008, 23.836], [6.91, 8.0, 20.321], [7.189, 0.324, 21.263], [5.202, 0.861, 23.282], [10.033, 0.394, 17.523], [4.997, 3.742, 17.953], [6.983, 2.846, 21.145], [1.688, 0.996, 19.637], [0.072, 8.15, 20.075], [3.444, -0.474, 23.115], [6.946, -0.475, 23.126], [5.201, 7.262, 23.701], [5.326, 6.392, 18.142], [3.449, 2.908, 21.03], [7.31, 8.091, 16.508], [8.663, 9.156, 18.915], [3.456, 8.448, 24.418], [9.918, 8.204, 16.275], [8.704, 0.857, 23.298], [0.195, -0.421, 19.205], [8.55, 9.686, 16.75], [3.396, -0.252, 19.23], [3.464, 4.82, 22.098], [3.428, 5.572, 20.184], [1.703, 0.861, 23.28], [7.001, 5.381, 20.141], [1.692, 6.354, 21.901], [5.684, 1.87, 17.641], [3.517, 0.37, 21.29], [5.375, 1.11, 19.607], [2.136, 7.519, 14.874], [1.71, 1.904, 21.487], [5.214, 3.834, 22.595], [10.195, 5.597, 15.711], [-0.057, -0.477, 23.125], [5.194, 6.354, 21.895], [3.454, 6.006, 23.838], [8.129, 10.19, 14.887], [-0.051, 8.443, 24.426], [3.261, 8.212, 20.236], [6.808, 9.88, 19.484], [6.943, 8.446, 24.426], [2.684, 10.07, 12.845], [1.713, 3.831, 22.596], [-0.046, 6.002, 23.845], [7.428, 2.949, 18.018], [6.969, 4.818, 22.098], [-0.06, 2.891, 21.036], [1.728, 6.328, 17.995], [8.519, 6.17, 18.107], [5.203, 8.926, 22.566], [8.377, 6.568, 15.806], [1.818, 9.27, 18.317], [6.758, 4.866, 18.155], [8.746, 7.101, 19.883], [5.188, 1.942, 21.512], [1.7, 7.257, 23.706], [5.656, 2.318, 15.62], [6.963, 0.211, 17.603], [-0.258, 0.353, 21.222], [8.707, 6.35, 21.9], [8.697, 8.921, 22.58], [1.721, 6.969, 19.885], [7.051, 5.121, 16.105], [1.968, 0.284, 15.973], [3.875, 0.762, 17.538], [5.095, 9.039, 18.893], [4.983, 8.38, 16.48], [10.159, 3.972, 18.431], [3.99, 7.955, 13.282], [4.549, 5.044, 15.669], [0.62, 8.5, 13.034], [0.618, 2.243, 11.896], [8.957, 2.886, 15.808], [2.774, 3.79, 18.522]]}, "run_times": ["melt and quench of 2 cells with the learned potential PET-MAD, 64 runs (156 atoms): 1,839 to 5,260 s each on 4 vCPUs (AMD EPYC, Intel Xeon).", "r²SCAN relaxation, 122 runs (156 atoms): 89 to 1,435 s each on 16 vCPUs (AMD EPYC, Intel Xeon).", "HSE06 single point, 4 runs (156 atoms): 441 to 870 s each on 16 vCPUs (AMD EPYC, Intel Xeon)."]}